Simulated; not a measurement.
{"material": "amorphous Hf₄₁Zr₃₂Al₂₇ oxide", "nominal_atomic_percent": {"Al": 9.42, "Hf": 14.31, "O": 65.1, "Zr": 11.17}, "how_its_cells_were_made": "The learned potential PET-MAD-S 1.6 cooled 6 melts of about 101 atoms (starting temperature 4200 to 4400 K) at 92 to 98 K/ps, with its pressure corrected to DFT's, to 45% of their starting temperature, and then to 300 K in a few ps. VASP, in r²SCAN+rVV10 without spin, then relaxed each glass's atoms and volume at 0 K. Springs kept the hot anions from pairing. So fast a quench leaves more disorder than a real glass has, and the composition may really crystallise or unmix.", "cell": "Number 5 of 6. One cell's values scatter about the glass's.", "atoms_in_the_cell": {"Al": 10, "Hf": 15, "O": 67, "Zr": 11}, "structure": {"method": "A learned potential's quench, last relaxed in r²SCAN+rVV10 by our DFT code.", "cubic_cell_side_angstrom": 10.766, "positions_angstrom": {"Al": [[1.29, 2.22, 5.71], [1.46, 10.11, 1.37], [0.98, 2.64, 2.85], [0.02, 6.73, 5.46], [3.32, 1.13, 8.01], [8.19, 5.09, 3.76], [1.56, 9.35, 7.68], [2.29, 4.67, 4.29], [10.16, 8.38, 0.39], [7.15, 7.08, 1.42]], "Hf": [[9.37, 9.41, 5.84], [4.2, 9.84, 9.88], [5.5, 1.3, 3.61], [8.9, 1.45, 4.31], [9.82, 1.18, 7.91], [7.44, 9.04, 9.11], [4.07, 4.82, 1.94], [4.81, 9.33, 6.55], [6.72, 1.62, 7.23], [2.7, 10.62, 4.55], [7.55, 6.97, 6.21], [5.2, 4.1, 5.24], [3.51, 1.43, 1.13], [8.15, 9.5, 2.85], [10.12, 1.4, 0.73]], "O": [[3.11, 2.88, 8.3], [1.56, 1.45, 4.15], [6.15, 4.89, 9.96], [8.1, 8.3, 4.62], [5.92, 3.72, 7.18], [9.6, 7.51, 6.78], [4.25, 3.23, 0.71], [0.2, 3.64, 1.33], [6.01, 2.15, 5.4], [1.16, 8.26, 1.19], [0.31, 8.37, 4.91], [3.75, 5.41, 10.68], [6.69, 5.62, 4.66], [10.26, 1.77, 5.8], [1.19, 7.93, 8.66], [8.52, 2.78, 0.35], [3.6, 7.91, 10.24], [8.22, 5.53, 2.02], [6.41, 2.45, 9.21], [8.19, 0.49, 6.2], [8.4, 0.22, 1.16], [3.67, 0.81, 3.05], [5.63, 6.14, 1.97], [9.19, 5.02, 9.38], [0.73, 3.7, 4.6], [3.52, 8.38, 3.74], [8.09, 0.34, 8.84], [2.82, 9.16, 6.34], [5.24, 3.35, 3.35], [6.75, 7.52, 10.51], [4.0, 5.36, 8.2], [7.29, 0.48, 3.52], [10.67, 10.16, 0.5], [2.5, 1.07, 6.39], [0.44, 5.6, 6.83], [4.05, 1.25, 9.89], [6.46, 8.39, 2.55], [5.65, 1.23, 1.51], [10.58, 6.56, 0.1], [6.16, 10.17, 10.3], [10.61, 1.65, 9.57], [6.69, 6.43, 7.99], [1.51, 9.84, 3.11], [2.63, 10.36, 8.65], [8.81, 8.12, 1.53], [2.51, 6.26, 1.95], [8.47, 3.46, 4.43], [4.82, 10.51, 4.95], [0.73, 3.11, 7.22], [10.08, 1.86, 2.78], [8.44, 5.2, 6.81], [5.56, 7.69, 5.69], [4.04, 5.53, 4.02], [1.49, 6.22, 4.51], [9.28, 8.32, 9.52], [1.46, 1.32, 1.4], [3.16, 3.97, 5.73], [1.32, 5.37, 9.27], [5.03, 0.45, 7.59], [9.6, 10.3, 4.02], [7.53, 8.91, 7.12], [5.23, 8.61, 8.46], [8.54, 2.78, 7.52], [9.53, 5.79, 4.64], [3.15, 10.18, 0.79], [0.02, 10.19, 7.25], [2.51, 3.67, 2.8]], "Zr": [[10.38, 6.63, 8.63], [5.13, 6.64, 9.44], [2.18, 4.58, 7.63], [4.6, 3.57, 9.53], [5.18, 7.28, 3.73], [7.45, 4.45, 8.44], [9.5, 4.65, 0.61], [7.02, 1.21, 0.07], [2.06, 6.67, 10.75], [1.69, 7.79, 3.23], [9.88, 3.98, 6.04]]}}, "density": {"method": "The volume that VASP's r²SCAN+rVV10 gave after the learned potential's quench.", "known_error": "It was 4% from the measured density (root mean square) in 45 oxide glasses and dense films.", "g_per_cm3": 6.68}, "thermal_conductivity": {"method": "Calculated by the harmonic theory of Allen and Feldman, in r²SCAN+rVV10 without spin, by our plane-wave PAW DFT code. That relaxed the cell's atoms again at its volume, to 0.003 eV/Å, and found its force constants by perturbation theory, at 500 eV and Γ. They were interpolated to 4×4×4 wavevectors, with the long-ranged forces of the Born charges. A mode's diffusivity sums its couplings to the others by the heat flux, and we gave that sum's delta function a Gaussian's standard deviation of 1.2 meV, which is four spacings of the lower half of the modes. The modes have Bose–Einstein statistics, and the structure is frozen at every temperature. Anharmonicity, the long free paths of sound waves, any electrons' heat and a film's interfaces are left out.", "known_error": "It usually reads low, and it failed its check on films. For about 55 bulk oxide glasses at room temperature, it gave a median 0.8 of the measured value, and 0.65 to 1.1 for eight in ten. About a quarter of those were measured as diffusivities, which we multiplied by our own heat capacities. For 19 oxide and nitride films the median was 0.8 too, but that range was 0.5 to 1.6, and it predicted the changes between one laboratory's films no better than assuming none. In–Zn and In–Ga–Zn oxides read 0.45 to 0.75, and no oxide of Hf or Zr could be checked. Other temperatures are nearly unchecked, and the cold values can be much lower still, as Si₃N₄'s was at 100 K.", "at_300_k_w_per_m_k": 0.888, "along_x_y_and_z_at_300_k_w_per_m_k": [0.861, 0.905, 0.897], "by_temperature_w_per_m_k": {"100 K": 0.386, "150 K": 0.565, "200 K": 0.705, "250 K": 0.811, "300 K": 0.888, "400 K": 0.986, "500 K": 1.04, "600 K": 1.08}}, "dielectric_response": {"method": "Perturbation theory in r²SCAN+rVV10 by our DFT code, on a shifted 2×2×2 mesh, with the ions' part from the harmonic modes at Γ. One soft mode can dominate that part in a cell.", "known_error": "These weren't themselves checked against measurements. In 356 oxide cells both constants were a median 2% above those of a method in VASP, whose static constant erred by about 25% against measured oxides. That one was 1.6 to 1.8 times too high for five of nine films with much La or Zr, and only 0.4 to 0.6 of the four highest measured constants, those of Nb₂O₅, SrTa₂O₆, LaLuO₃ and a bismuth borate.", "electronic_dielectric_constant": 4.06, "static_dielectric_constant": 16.4, "mean_born_charges_e": {"Al": 3.07, "Hf": 4.9, "O": -2.36, "Zr": 4.91}}, "run_times": ["r²SCAN+rVV10 relaxation, perturbation theory with a field and Allen–Feldman sums in our DFT code (103 atoms): 767 s on 16 vCPUs (AMD EPYC)."]}